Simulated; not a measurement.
{"series": "Short-range repulsion between Ir and another atom", "what_changes": "the other atom's element", "about": "These values are gathered from the members' own records, and the series may have further members that aren't given here. A pair of members is compared in the methods that have both. The methods disagree on it if two put it in opposite orders, each by more than any stated margin, and it's otherwise too close to tell if one is within that margin. Signs are counted likewise. A percentage is null where the mean size is within the margin. Agreement between methods doesn't show that they're right.", "quantities": [{"quantity": "the closest approach at 10 eV, in Å", "methods_and_checks": [{"for": ["H", "He", "Li", "Be", "B", "C", "N", "O", "F", "Ne", "Na", "Mg", "Al", "Si", "P", "S", "Cl", "K", "Ca", "Sc", "Ti", "V", "Cr", "Mn", "Fe", "Co", "Cu", "Zn", "Ga", "Ge", "As", "Se", "Br", "Kr", "Rb", "Sr", "Y", "Nb", "Mo", "Ru", "Rh", "Pd", "Ag", "Cd", "In", "Sn", "Sb", "Te", "I", "Xe", "Cs", "Ba", "La", "Lu", "Hf", "Ta", "W", "Re", "Os", "Ir", "Pt", "Au", "Hg", "Tl", "Pb", "Bi"], "about": "All-electron calculations in PySCF, spin-unrestricted, with scalar relativity (spin-free X2C), Gaussian nuclei, density fitting and no spin–orbit coupling. The basis is Dyall's uncontracted all-electron triple-zeta one, to which we added even-tempered diffuse functions, and d and f functions in its gaps. It has no counterpoise correction. Of the functionals, r²SCAN is the main one, and only ωB97M-V has a term for dispersion. At each distance r²SCAN searched the spins and the numbers of filled σ, π, δ and φ orbitals, in the like double-zeta basis, with real orbitals and the symmetry C2v. It moved one electron at a time, tried the neighbouring distances' configurations and orbitals, and tried opposite spins on the two atoms. The other methods ranked up to twelve of its configurations within 2 eV of its lowest, in that basis. Its own lowest few and each of theirs were then run in the triple-zeta basis, where each method gives its lowest. They all start from r²SCAN's orbitals, so they can miss a state that it puts higher or lacks, as where Hartree–Fock would part the two spins further, or slide into another of the same symmetry. No solution's stability was tested, so one may be a saddle point, and too high. For each free atom, up to eight within 2 eV were run in every method. A d-block atom was also run from every high-spin filling of its s and d orbitals, and of their hybrids. Under about 100 eV, Hartree–Fock then made a like search of its own for the pair, and gives the lower of its two results. MP2 and CCSD(T) weren't run on that search's states. The turning point of a head-on collision with that energy in the centre-of-mass frame, by interpolating each method's energies. MP2 and CCSD(T) freeze the inner shells of heavy pairs. Hartree–Fock has no correlation, so it's also tallied apart. Pairs of noble gases missed our check against 26 curves of 14 pairs, which were fitted to the scattering of fast beams between 1954 and 1974, and mostly come from one review (Leonas, Sov. Phys. Usp. 15, 266 (1973)). At the middles of those curves, from 0.4 to 78 eV, r²SCAN's closest approach is off by a mean 5.4% (the mark was 5%, the signed mean is +3.7% and the worst 13%), CCSD(T)'s by 5.4% and the ZBL formula's by 9.7%. In its changes between pairs, of a mean 0.61 Å, r²SCAN is off by 21% (the mark was a third), with the right sign in 219 of the 222 over 0.1 Å. Other pairs are unchecked."}, {"for": ["Tc"], "about": "All-electron calculations in PySCF, spin-unrestricted, with scalar relativity (spin-free X2C), Gaussian nuclei, density fitting and no spin–orbit coupling. The basis is Dyall's uncontracted all-electron triple-zeta one, to which we added even-tempered diffuse functions, and d and f functions in its gaps. It has no counterpoise correction. Of the functionals, r²SCAN is the main one, and only ωB97M-V has a term for dispersion. At each distance r²SCAN searched the spins and the numbers of filled σ, π, δ and φ orbitals, in the like double-zeta basis, with real orbitals and the symmetry C2v. It moved one electron at a time, tried the neighbouring distances' configurations and orbitals, and tried opposite spins on the two atoms. The other methods ranked up to twelve of its configurations within 2 eV of its lowest, in that basis. Its own lowest few and each of theirs were then run in the triple-zeta basis, where each method gives its lowest. They all start from r²SCAN's orbitals, so they can miss a state that it puts higher or lacks, as where Hartree–Fock would part the two spins further, or slide into another of the same symmetry. No solution's stability was tested, so one may be a saddle point, and too high. For each free atom, up to eight within 2 eV were run in every method. A d-block atom was also run from every high-spin filling of its s and d orbitals, and of their hybrids. Under about 100 eV, Hartree–Fock then made a like search of its own for the pair, and gives the lower of its two results. MP2 and CCSD(T) weren't run on that search's states. Since r²SCAN doesn't keep Tc's d⁵s², every method, with MP2 and CCSD(T), was also run under about 15 eV from the free atoms' Hartree–Fock orbitals, with Tc in that state and any spins opposed, and gives its lowest result. The turning point of a head-on collision with that energy in the centre-of-mass frame, by interpolating each method's energies. MP2 and CCSD(T) freeze the inner shells of heavy pairs. Hartree–Fock has no correlation, so it's also tallied apart. Pairs of noble gases missed our check against 26 curves of 14 pairs, which were fitted to the scattering of fast beams between 1954 and 1974, and mostly come from one review (Leonas, Sov. Phys. Usp. 15, 266 (1973)). At the middles of those curves, from 0.4 to 78 eV, r²SCAN's closest approach is off by a mean 5.4% (the mark was 5%, the signed mean is +3.7% and the worst 13%), CCSD(T)'s by 5.4% and the ZBL formula's by 9.7%. In its changes between pairs, of a mean 0.61 Å, r²SCAN is off by 21% (the mark was a third), with the right sign in 219 of the 222 over 0.1 Å. Other pairs are unchecked."}], "members": [{"member": "H", "r²SCAN": 0.915, "LDA": 0.903, "PBE0": 0.915, "ωB97M-V": 0.915, "Hartree–Fock": 0.943, "MP2": 0.909, "CCSD(T)": 0.913}, {"member": "He", "r²SCAN": 1.089, "LDA": 1.065, "PBE0": 1.089, "ωB97M-V": 1.092, "Hartree–Fock": 1.128, "MP2": 1.083, "CCSD(T)": 1.091}, {"member": "Li", "r²SCAN": 1.199, "LDA": 1.159, "PBE0": 1.197, "ωB97M-V": 1.197, "Hartree–Fock": 1.253, "MP2": 1.181, "CCSD(T)": 1.196}, {"member": "Be", "r²SCAN": 1.228, "LDA": 1.203, "PBE0": 1.231, "ωB97M-V": 1.236, "Hartree–Fock": 1.277, "MP2": 1.226, "CCSD(T)": 1.238}, {"member": "B", "r²SCAN": 1.176, "LDA": 1.153, "PBE0": 1.176, "ωB97M-V": 1.177, "Hartree–Fock": 1.22, "MP2": 1.166, "CCSD(T)": 1.182}, {"member": "C", "r²SCAN": 1.151, "LDA": 1.131, "PBE0": 1.151, "ωB97M-V": 1.152, "Hartree–Fock": 1.19, "MP2": 1.144, "CCSD(T)": 1.155}, {"member": "N", "r²SCAN": 1.164, "LDA": 1.141, "PBE0": 1.163, "ωB97M-V": 1.165, "Hartree–Fock": 1.22, "MP2": 1.154, "CCSD(T)": 1.165}, {"member": "O", "r²SCAN": 1.204, "LDA": 1.179, "PBE0": 1.205, "ωB97M-V": 1.207, "Hartree–Fock": 1.261, "MP2": 1.2, "CCSD(T)": 1.211}, {"member": "F", "r²SCAN": 1.272, "LDA": 1.248, "PBE0": 1.274, "ωB97M-V": 1.278, "Hartree–Fock": 1.317, "MP2": 1.269, "CCSD(T)": 1.278}, {"member": "Ne", "r²SCAN": 1.454, "LDA": 1.424, "PBE0": 1.456, "ωB97M-V": 1.458, "Hartree–Fock": 1.497, "MP2": 1.453, "CCSD(T)": 1.459}, {"member": "Na", "r²SCAN": 1.497, "LDA": 1.459, "PBE0": 1.5, "ωB97M-V": 1.501, "Hartree–Fock": 1.56, "MP2": 1.494, "CCSD(T)": 1.501}, {"member": "Mg", "r²SCAN": 1.524, "LDA": 1.494, "PBE0": 1.53, "ωB97M-V": 1.537, "Hartree–Fock": 1.591, "MP2": 1.531, "CCSD(T)": 1.54}, {"member": "Al", "r²SCAN": 1.479, "LDA": 1.448, "PBE0": 1.482, "ωB97M-V": 1.481, "Hartree–Fock": 1.537, "MP2": 1.472, "CCSD(T)": 1.486}, {"member": "Si", "r²SCAN": 1.442, "LDA": 1.416, "PBE0": 1.444, "ωB97M-V": 1.445, "Hartree–Fock": 1.503, "MP2": 1.435, "CCSD(T)": 1.449}, {"member": "P", "r²SCAN": 1.431, "LDA": 1.403, "PBE0": 1.433, "ωB97M-V": 1.434, "Hartree–Fock": 1.502, "MP2": 1.422, "CCSD(T)": 1.436}, {"member": "S", "r²SCAN": 1.438, "LDA": 1.41, "PBE0": 1.44, "ωB97M-V": 1.444, "Hartree–Fock": 1.505, "MP2": 1.43, "CCSD(T)": 1.444}, {"member": "Cl", "r²SCAN": 1.472, "LDA": 1.444, "PBE0": 1.475, "ωB97M-V": 1.483, "Hartree–Fock": 1.537, "MP2": 1.467, "CCSD(T)": 1.482}, {"member": "K", "r²SCAN": 1.537, "LDA": 1.498, "PBE0": 1.54, "ωB97M-V": 1.549, "Hartree–Fock": 1.649, "MP2": 1.52, "CCSD(T)": 1.549}, {"member": "Ca", "r²SCAN": 1.476, "LDA": 1.448, "PBE0": 1.485, "ωB97M-V": 1.498, "Hartree–Fock": 1.584, "MP2": 1.481, "CCSD(T)": 1.507}, {"member": "Sc", "r²SCAN": 1.419, "LDA": 1.39, "PBE0": 1.425, "ωB97M-V": 1.436, "Hartree–Fock": 1.512, "MP2": 1.406, "CCSD(T)": 1.436}, {"member": "Ti", "r²SCAN": 1.409, "LDA": 1.376, "PBE0": 1.414, "ωB97M-V": 1.424, "Hartree–Fock": 1.523, "MP2": 1.375, "CCSD(T)": 1.413}, {"member": "V", "r²SCAN": 1.417, "LDA": 1.385, "PBE0": 1.424, "ωB97M-V": 1.43, "Hartree–Fock": 1.544, "MP2": 1.379, "CCSD(T)": 1.419}, {"member": "Cr", "r²SCAN": 1.441, "LDA": 1.403, "PBE0": 1.45, "ωB97M-V": 1.454, "Hartree–Fock": 1.596, "MP2": 1.401, "CCSD(T)": 1.441}, {"member": "Mn", "r²SCAN": 1.462, "LDA": 1.416, "PBE0": 1.479, "ωB97M-V": 1.491, "Hartree–Fock": 1.649, "MP2": 1.448, "CCSD(T)": 1.494}, {"member": "Fe", "r²SCAN": 1.461, "LDA": 1.413, "PBE0": 1.479, "ωB97M-V": 1.49, "Hartree–Fock": 1.63, "MP2": 1.424, "CCSD(T)": 1.494}, {"member": "Co", "r²SCAN": 1.471, "LDA": 1.429, "PBE0": 1.486, "ωB97M-V": 1.498, "Hartree–Fock": 1.631, "MP2": 1.447, "CCSD(T)": 1.495}, {"member": "Cu", "r²SCAN": 1.539, "LDA": 1.508, "PBE0": 1.552, "ωB97M-V": 1.557, "Hartree–Fock": 1.633, "MP2": 1.535, "CCSD(T)": 1.552}, {"member": "Zn", "r²SCAN": 1.595, "LDA": 1.565, "PBE0": 1.603, "ωB97M-V": 1.609, "Hartree–Fock": 1.664, "MP2": 1.591, "CCSD(T)": 1.607}, {"member": "Ga", "r²SCAN": 1.566, "LDA": 1.537, "PBE0": 1.573, "ωB97M-V": 1.575, "Hartree–Fock": 1.627, "MP2": 1.553, "CCSD(T)": 1.571}, {"member": "Ge", "r²SCAN": 1.543, "LDA": 1.515, "PBE0": 1.547, "ωB97M-V": 1.551, "Hartree–Fock": 1.613, "MP2": 1.531, "CCSD(T)": 1.548}, {"member": "As", "r²SCAN": 1.541, "LDA": 1.51, "PBE0": 1.544, "ωB97M-V": 1.548, "Hartree–Fock": 1.622, "MP2": 1.535, "CCSD(T)": 1.55}, {"member": "Se", "r²SCAN": 1.554, "LDA": 1.526, "PBE0": 1.558, "ωB97M-V": 1.563, "Hartree–Fock": 1.625, "MP2": 1.549, "CCSD(T)": 1.564}, {"member": "Br", "r²SCAN": 1.589, "LDA": 1.56, "PBE0": 1.592, "ωB97M-V": 1.599, "Hartree–Fock": 1.651, "MP2": 1.585, "CCSD(T)": 1.599}, {"member": "Kr", "r²SCAN": 1.69, "LDA": 1.652, "PBE0": 1.69, "ωB97M-V": 1.697, "Hartree–Fock": 1.762, "MP2": 1.681, "CCSD(T)": 1.699}, {"member": "Rb", "r²SCAN": 1.64, "LDA": 1.605, "PBE0": 1.641, "ωB97M-V": 1.647, "Hartree–Fock": 1.74, "MP2": 1.624, "CCSD(T)": 1.647}, {"member": "Sr", "r²SCAN": 1.593, "LDA": 1.567, "PBE0": 1.598, "ωB97M-V": 1.61, "Hartree–Fock": 1.681}, {"member": "Y", "r²SCAN": 1.541, "LDA": 1.514, "PBE0": 1.543, "ωB97M-V": 1.553, "Hartree–Fock": 1.609, "MP2": 1.525, "CCSD(T)": 1.549}, {"member": "Nb", "r²SCAN": 1.529, "LDA": 1.499, "PBE0": 1.531, "ωB97M-V": 1.535, "Hartree–Fock": 1.614, "MP2": 1.499, "CCSD(T)": 1.525}, {"member": "Mo", "r²SCAN": 1.546, "LDA": 1.51, "PBE0": 1.548, "ωB97M-V": 1.551, "Hartree–Fock": 1.654, "MP2": 1.514, "CCSD(T)": 1.543}, {"member": "Tc", "r²SCAN": 1.545, "LDA": 1.509, "PBE0": 1.547, "ωB97M-V": 1.555, "Hartree–Fock": 1.678, "MP2": 1.533, "CCSD(T)": 1.562}, {"member": "Ru", "r²SCAN": 1.552, "LDA": 1.513, "PBE0": 1.554, "ωB97M-V": 1.557, "Hartree–Fock": 1.681, "MP2": 1.53, "CCSD(T)": 1.558}, {"member": "Rh", "r²SCAN": 1.582, "LDA": 1.545, "PBE0": 1.589, "ωB97M-V": 1.595, "Hartree–Fock": 1.703, "MP2": 1.564, "CCSD(T)": 1.593}, {"member": "Pd", "r²SCAN": 1.631, "LDA": 1.603, "PBE0": 1.643, "ωB97M-V": 1.659, "Hartree–Fock": 1.72, "MP2": 1.636, "CCSD(T)": 1.651}, {"member": "Ag", "r²SCAN": 1.71, "LDA": 1.674, "PBE0": 1.72, "ωB97M-V": 1.727, "Hartree–Fock": 1.798, "MP2": 1.711, "CCSD(T)": 1.726}, {"member": "Cd", "r²SCAN": 1.755, "LDA": 1.722, "PBE0": 1.764, "ωB97M-V": 1.77, "Hartree–Fock": 1.825, "MP2": 1.748, "CCSD(T)": 1.768}, {"member": "In", "r²SCAN": 1.726, "LDA": 1.694, "PBE0": 1.732, "ωB97M-V": 1.738, "Hartree–Fock": 1.799, "MP2": 1.71, "CCSD(T)": 1.734}, {"member": "Sn", "r²SCAN": 1.705, "LDA": 1.672, "PBE0": 1.71, "ωB97M-V": 1.716, "Hartree–Fock": 1.784, "MP2": 1.693, "CCSD(T)": 1.711}, {"member": "Sb", "r²SCAN": 1.697, "LDA": 1.662, "PBE0": 1.7, "ωB97M-V": 1.706, "Hartree–Fock": 1.792, "MP2": 1.681, "CCSD(T)": 1.7}, {"member": "Te", "r²SCAN": 1.702, "LDA": 1.668, "PBE0": 1.704, "ωB97M-V": 1.711, "Hartree–Fock": 1.773}, {"member": "I", "r²SCAN": 1.72, "LDA": 1.689, "PBE0": 1.722, "ωB97M-V": 1.731, "Hartree–Fock": 1.79, "MP2": 1.719, "CCSD(T)": 1.732}, {"member": "Xe", "r²SCAN": 1.794, "LDA": 1.754, "PBE0": 1.794, "ωB97M-V": 1.8, "Hartree–Fock": 1.865, "MP2": 1.787, "CCSD(T)": 1.804}, {"member": "Cs", "r²SCAN": 1.717, "LDA": 1.684, "PBE0": 1.719, "ωB97M-V": 1.725, "Hartree–Fock": 1.812, "MP2": 1.706, "CCSD(T)": 1.727}, {"member": "Ba", "r²SCAN": 1.654, "LDA": 1.631, "PBE0": 1.66, "ωB97M-V": 1.669, "Hartree–Fock": 1.737, "MP2": 1.653, "CCSD(T)": 1.673}, {"member": "La", "r²SCAN": 1.595, "LDA": 1.567, "PBE0": 1.599, "ωB97M-V": 1.604, "Hartree–Fock": 1.678}, {"member": "Lu", "r²SCAN": 1.564, "LDA": 1.538, "PBE0": 1.571, "ωB97M-V": 1.582, "Hartree–Fock": 1.638, "MP2": 1.546, "CCSD(T)": 1.572}, {"member": "Hf", "r²SCAN": 1.552, "LDA": 1.525, "PBE0": 1.557, "ωB97M-V": 1.566, "Hartree–Fock": 1.627}, {"member": "Ta", "r²SCAN": 1.557, "LDA": 1.528, "PBE0": 1.562, "ωB97M-V": 1.572, "Hartree–Fock": 1.638}, {"member": "W", "r²SCAN": 1.574, "LDA": 1.54, "PBE0": 1.577, "ωB97M-V": 1.581, "Hartree–Fock": 1.672}, {"member": "Re", "r²SCAN": 1.59, "LDA": 1.556, "PBE0": 1.597, "ωB97M-V": 1.608, "Hartree–Fock": 1.716, "MP2": 1.583, "CCSD(T)": 1.608}, {"member": "Os", "r²SCAN": 1.592, "LDA": 1.555, "PBE0": 1.594, "ωB97M-V": 1.604, "Hartree–Fock": 1.71, "MP2": 1.576, "CCSD(T)": 1.602}, {"member": "Ir", "r²SCAN": 1.608, "LDA": 1.569, "PBE0": 1.613, "ωB97M-V": 1.621, "Hartree–Fock": 1.727, "MP2": 1.587, "CCSD(T)": 1.617}, {"member": "Pt", "r²SCAN": 1.647, "LDA": 1.618, "PBE0": 1.656, "ωB97M-V": 1.665, "Hartree–Fock": 1.742, "MP2": 1.64, "CCSD(T)": 1.662}, {"member": "Au", "r²SCAN": 1.718, "LDA": 1.689, "PBE0": 1.732, "ωB97M-V": 1.743, "Hartree–Fock": 1.806, "MP2": 1.725, "CCSD(T)": 1.74}, {"member": "Hg", "r²SCAN": 1.803, "LDA": 1.769, "PBE0": 1.812, "ωB97M-V": 1.817, "Hartree–Fock": 1.877, "MP2": 1.797, "CCSD(T)": 1.821}, {"member": "Tl", "r²SCAN": 1.782, "LDA": 1.747, "PBE0": 1.788, "ωB97M-V": 1.795, "Hartree–Fock": 1.86, "MP2": 1.762, "CCSD(T)": 1.79}, {"member": "Pb", "r²SCAN": 1.767, "LDA": 1.73, "PBE0": 1.77, "ωB97M-V": 1.777, "Hartree–Fock": 1.849, "MP2": 1.746, "CCSD(T)": 1.77}, {"member": "Bi", "r²SCAN": 1.762, "LDA": 1.722, "PBE0": 1.763, "ωB97M-V": 1.77, "Hartree–Fock": 1.86, "MP2": 1.741, "CCSD(T)": 1.763}], "agreement": {"margin": 0.005, "all methods but Hartree–Fock": {"on_each_member's_sign": {"agree": 67, "disagree": 0}, "on_each_pair's_order": {"agree": 2084, "disagree": 28, "too_close_to_tell": 99}}, "all methods": {"on_each_member's_sign": {"agree": 67, "disagree": 0}, "on_each_pair's_order": {"agree": 1972, "disagree": 139, "too_close_to_tell": 100}}, "LDA against r²SCAN": {"on_each_member's_sign": {"agree": 67, "disagree": 0}, "on_each_pair's_order": {"agree": 2128, "disagree": 2, "too_close_to_tell": 81}, "mean_difference": -0.0316, "mean_absolute_difference_as_percent_of_the_mean_size": 2.1, "mean_absolute_difference_in_changes_between_members_as_percent_of_their_mean_size": 3.5}, "PBE0 against r²SCAN": {"on_each_member's_sign": {"agree": 67, "disagree": 0}, "on_each_pair's_order": {"agree": 2139, "disagree": 0, "too_close_to_tell": 72}, "mean_difference": 0.00473, "mean_absolute_difference_as_percent_of_the_mean_size": 0.3, "mean_absolute_difference_in_changes_between_members_as_percent_of_their_mean_size": 2.3}, "ωB97M-V against r²SCAN": {"on_each_member's_sign": {"agree": 67, "disagree": 0}, "on_each_pair's_order": {"agree": 2128, "disagree": 7, "too_close_to_tell": 76}, "mean_difference": 0.011, "mean_absolute_difference_as_percent_of_the_mean_size": 0.7, "mean_absolute_difference_in_changes_between_members_as_percent_of_their_mean_size": 4.0}, "MP2 against r²SCAN": {"on_each_member's_sign": {"agree": 61, "disagree": 0}, "on_each_pair's_order": {"agree": 1748, "disagree": 14, "too_close_to_tell": 68}, "mean_difference": -0.0116, "mean_absolute_difference_as_percent_of_the_mean_size": 0.8, "mean_absolute_difference_in_changes_between_members_as_percent_of_their_mean_size": 5.7}, "CCSD(T) against r²SCAN": {"on_each_member's_sign": {"agree": 61, "disagree": 0}, "on_each_pair's_order": {"agree": 1766, "disagree": 9, "too_close_to_tell": 55}, "mean_difference": 0.00967, "mean_absolute_difference_as_percent_of_the_mean_size": 0.7, "mean_absolute_difference_in_changes_between_members_as_percent_of_their_mean_size": 4.2}, "Hartree–Fock against r²SCAN": {"on_each_member's_sign": {"agree": 67, "disagree": 0}, "on_each_pair's_order": {"agree": 2018, "disagree": 95, "too_close_to_tell": 98}, "mean_difference": 0.0853, "mean_absolute_difference_as_percent_of_the_mean_size": 5.6, "mean_absolute_difference_in_changes_between_members_as_percent_of_their_mean_size": 17.5}}}, {"quantity": "the closest approach at 100 eV, in Å", "methods_and_checks": [{"for": ["H", "He", "Li", "Be", "B", "C", "N", "O", "F", "Ne", "Na", "Mg", "Al", "Si", "P", "S", "Cl", "K", "Ca", "Sc", "Ti", "V", "Cr", "Mn", "Fe", "Co", "Cu", "Zn", "Ga", "Ge", "As", "Se", "Br", "Kr", "Rb", "Sr", "Y", "Nb", "Mo", "Ru", "Rh", "Pd", "Ag", "Cd", "In", "Sn", "Sb", "Te", "I", "Xe", "Cs", "Ba", "La", "Lu", "Hf", "Ta", "W", "Re", "Os", "Ir", "Pt", "Au", "Hg", "Tl", "Pb", "Bi"], "about": "All-electron calculations in PySCF, spin-unrestricted, with scalar relativity (spin-free X2C), Gaussian nuclei, density fitting and no spin–orbit coupling. The basis is Dyall's uncontracted all-electron triple-zeta one, to which we added even-tempered diffuse functions, and d and f functions in its gaps. It has no counterpoise correction. Of the functionals, r²SCAN is the main one, and only ωB97M-V has a term for dispersion. At each distance r²SCAN searched the spins and the numbers of filled σ, π, δ and φ orbitals, in the like double-zeta basis, with real orbitals and the symmetry C2v. It moved one electron at a time, tried the neighbouring distances' configurations and orbitals, and tried opposite spins on the two atoms. The other methods ranked up to twelve of its configurations within 2 eV of its lowest, in that basis. Its own lowest few and each of theirs were then run in the triple-zeta basis, where each method gives its lowest. They all start from r²SCAN's orbitals, so they can miss a state that it puts higher or lacks, as where Hartree–Fock would part the two spins further, or slide into another of the same symmetry. No solution's stability was tested, so one may be a saddle point, and too high. For each free atom, up to eight within 2 eV were run in every method. A d-block atom was also run from every high-spin filling of its s and d orbitals, and of their hybrids. Under about 100 eV, Hartree–Fock then made a like search of its own for the pair, and gives the lower of its two results. MP2 and CCSD(T) weren't run on that search's states. The turning point of a head-on collision with that energy in the centre-of-mass frame, by interpolating each method's energies. MP2 and CCSD(T) freeze the inner shells of heavy pairs. Hartree–Fock has no correlation, so it's also tallied apart. Pairs of noble gases missed our check against 26 curves of 14 pairs, which were fitted to the scattering of fast beams between 1954 and 1974, and mostly come from one review (Leonas, Sov. Phys. Usp. 15, 266 (1973)). At the middles of those curves, from 0.4 to 78 eV, r²SCAN's closest approach is off by a mean 5.4% (the mark was 5%, the signed mean is +3.7% and the worst 13%), CCSD(T)'s by 5.4% and the ZBL formula's by 9.7%. In its changes between pairs, of a mean 0.61 Å, r²SCAN is off by 21% (the mark was a third), with the right sign in 219 of the 222 over 0.1 Å. Other pairs are unchecked."}, {"for": ["Tc"], "about": "All-electron calculations in PySCF, spin-unrestricted, with scalar relativity (spin-free X2C), Gaussian nuclei, density fitting and no spin–orbit coupling. The basis is Dyall's uncontracted all-electron triple-zeta one, to which we added even-tempered diffuse functions, and d and f functions in its gaps. It has no counterpoise correction. Of the functionals, r²SCAN is the main one, and only ωB97M-V has a term for dispersion. At each distance r²SCAN searched the spins and the numbers of filled σ, π, δ and φ orbitals, in the like double-zeta basis, with real orbitals and the symmetry C2v. It moved one electron at a time, tried the neighbouring distances' configurations and orbitals, and tried opposite spins on the two atoms. The other methods ranked up to twelve of its configurations within 2 eV of its lowest, in that basis. Its own lowest few and each of theirs were then run in the triple-zeta basis, where each method gives its lowest. They all start from r²SCAN's orbitals, so they can miss a state that it puts higher or lacks, as where Hartree–Fock would part the two spins further, or slide into another of the same symmetry. No solution's stability was tested, so one may be a saddle point, and too high. For each free atom, up to eight within 2 eV were run in every method. A d-block atom was also run from every high-spin filling of its s and d orbitals, and of their hybrids. Under about 100 eV, Hartree–Fock then made a like search of its own for the pair, and gives the lower of its two results. MP2 and CCSD(T) weren't run on that search's states. Since r²SCAN doesn't keep Tc's d⁵s², every method, with MP2 and CCSD(T), was also run under about 15 eV from the free atoms' Hartree–Fock orbitals, with Tc in that state and any spins opposed, and gives its lowest result. The turning point of a head-on collision with that energy in the centre-of-mass frame, by interpolating each method's energies. MP2 and CCSD(T) freeze the inner shells of heavy pairs. Hartree–Fock has no correlation, so it's also tallied apart. Pairs of noble gases missed our check against 26 curves of 14 pairs, which were fitted to the scattering of fast beams between 1954 and 1974, and mostly come from one review (Leonas, Sov. Phys. Usp. 15, 266 (1973)). At the middles of those curves, from 0.4 to 78 eV, r²SCAN's closest approach is off by a mean 5.4% (the mark was 5%, the signed mean is +3.7% and the worst 13%), CCSD(T)'s by 5.4% and the ZBL formula's by 9.7%. In its changes between pairs, of a mean 0.61 Å, r²SCAN is off by 21% (the mark was a third), with the right sign in 219 of the 222 over 0.1 Å. Other pairs are unchecked."}], "members": [{"member": "H", "r²SCAN": 0.544, "LDA": 0.542, "PBE0": 0.544, "ωB97M-V": 0.544, "Hartree–Fock": 0.547, "MP2": 0.543, "CCSD(T)": 0.543}, {"member": "He", "r²SCAN": 0.661, "LDA": 0.658, "PBE0": 0.661, "ωB97M-V": 0.662, "Hartree–Fock": 0.665, "MP2": 0.659, "CCSD(T)": 0.661}, {"member": "Li", "r²SCAN": 0.736, "LDA": 0.731, "PBE0": 0.736, "ωB97M-V": 0.736, "Hartree–Fock": 0.742, "MP2": 0.733, "CCSD(T)": 0.735}, {"member": "Be", "r²SCAN": 0.789, "LDA": 0.784, "PBE0": 0.789, "ωB97M-V": 0.79, "Hartree–Fock": 0.795, "MP2": 0.788, "CCSD(T)": 0.79}, {"member": "B", "r²SCAN": 0.821, "LDA": 0.816, "PBE0": 0.821, "ωB97M-V": 0.822, "Hartree–Fock": 0.827, "MP2": 0.82, "CCSD(T)": 0.822}, {"member": "C", "r²SCAN": 0.834, "LDA": 0.83, "PBE0": 0.834, "ωB97M-V": 0.835, "Hartree–Fock": 0.839, "MP2": 0.833, "CCSD(T)": 0.835}, {"member": "N", "r²SCAN": 0.849, "LDA": 0.844, "PBE0": 0.849, "ωB97M-V": 0.849, "Hartree–Fock": 0.855, "MP2": 0.847, "CCSD(T)": 0.849}, {"member": "O", "r²SCAN": 0.871, "LDA": 0.865, "PBE0": 0.87, "ωB97M-V": 0.871, "Hartree–Fock": 0.875, "MP2": 0.87, "CCSD(T)": 0.872}, {"member": "F", "r²SCAN": 0.907, "LDA": 0.901, "PBE0": 0.906, "ωB97M-V": 0.907, "Hartree–Fock": 0.912, "MP2": 0.905, "CCSD(T)": 0.906}, {"member": "Ne", "r²SCAN": 0.962, "LDA": 0.955, "PBE0": 0.961, "ωB97M-V": 0.962, "Hartree–Fock": 0.968, "MP2": 0.962, "CCSD(T)": 0.963}, {"member": "Na", "r²SCAN": 0.993, "LDA": 0.986, "PBE0": 0.993, "ωB97M-V": 0.994, "Hartree–Fock": 1.002, "MP2": 0.995, "CCSD(T)": 0.997}, {"member": "Mg", "r²SCAN": 1.012, "LDA": 1.007, "PBE0": 1.013, "ωB97M-V": 1.014, "Hartree–Fock": 1.021, "MP2": 1.016, "CCSD(T)": 1.017}, {"member": "Al", "r²SCAN": 1.024, "LDA": 1.018, "PBE0": 1.025, "ωB97M-V": 1.025, "Hartree–Fock": 1.032, "MP2": 1.026, "CCSD(T)": 1.028}, {"member": "Si", "r²SCAN": 1.031, "LDA": 1.025, "PBE0": 1.032, "ωB97M-V": 1.032, "Hartree–Fock": 1.041, "MP2": 1.033, "CCSD(T)": 1.035}, {"member": "P", "r²SCAN": 1.038, "LDA": 1.032, "PBE0": 1.039, "ωB97M-V": 1.039, "Hartree–Fock": 1.048, "MP2": 1.039, "CCSD(T)": 1.041}, {"member": "S", "r²SCAN": 1.043, "LDA": 1.037, "PBE0": 1.044, "ωB97M-V": 1.045, "Hartree–Fock": 1.052, "MP2": 1.043, "CCSD(T)": 1.046}, {"member": "Cl", "r²SCAN": 1.053, "LDA": 1.047, "PBE0": 1.054, "ωB97M-V": 1.055, "Hartree–Fock": 1.063, "MP2": 1.053, "CCSD(T)": 1.056}, {"member": "K", "r²SCAN": 1.07, "LDA": 1.063, "PBE0": 1.071, "ωB97M-V": 1.072, "Hartree–Fock": 1.085, "MP2": 1.066, "CCSD(T)": 1.072}, {"member": "Ca", "r²SCAN": 1.065, "LDA": 1.058, "PBE0": 1.066, "ωB97M-V": 1.068, "Hartree–Fock": 1.079, "MP2": 1.067, "CCSD(T)": 1.071}, {"member": "Sc", "r²SCAN": 1.055, "LDA": 1.048, "PBE0": 1.056, "ωB97M-V": 1.057, "Hartree–Fock": 1.068, "MP2": 1.055, "CCSD(T)": 1.059}, {"member": "Ti", "r²SCAN": 1.052, "LDA": 1.045, "PBE0": 1.052, "ωB97M-V": 1.054, "Hartree–Fock": 1.065, "MP2": 1.047, "CCSD(T)": 1.053}, {"member": "V", "r²SCAN": 1.053, "LDA": 1.047, "PBE0": 1.054, "ωB97M-V": 1.055, "Hartree–Fock": 1.066, "MP2": 1.047, "CCSD(T)": 1.053}, {"member": "Cr", "r²SCAN": 1.058, "LDA": 1.051, "PBE0": 1.058, "ωB97M-V": 1.059, "Hartree–Fock": 1.071, "MP2": 1.052, "CCSD(T)": 1.058}, {"member": "Mn", "r²SCAN": 1.06, "LDA": 1.053, "PBE0": 1.061, "ωB97M-V": 1.063, "Hartree–Fock": 1.076, "MP2": 1.062, "CCSD(T)": 1.066}, {"member": "Fe", "r²SCAN": 1.06, "LDA": 1.053, "PBE0": 1.061, "ωB97M-V": 1.062, "Hartree–Fock": 1.075, "MP2": 1.06, "CCSD(T)": 1.064}, {"member": "Co", "r²SCAN": 1.063, "LDA": 1.057, "PBE0": 1.064, "ωB97M-V": 1.066, "Hartree–Fock": 1.077, "MP2": 1.063, "CCSD(T)": 1.067}, {"member": "Cu", "r²SCAN": 1.089, "LDA": 1.084, "PBE0": 1.09, "ωB97M-V": 1.091, "Hartree–Fock": 1.098, "MP2": 1.09, "CCSD(T)": 1.092}, {"member": "Zn", "r²SCAN": 1.109, "LDA": 1.103, "PBE0": 1.11, "ωB97M-V": 1.111, "Hartree–Fock": 1.118, "MP2": 1.11, "CCSD(T)": 1.112}, {"member": "Ga", "r²SCAN": 1.12, "LDA": 1.114, "PBE0": 1.121, "ωB97M-V": 1.122, "Hartree–Fock": 1.132, "MP2": 1.121, "CCSD(T)": 1.123}, {"member": "Ge", "r²SCAN": 1.131, "LDA": 1.124, "PBE0": 1.132, "ωB97M-V": 1.133, "Hartree–Fock": 1.143, "MP2": 1.132, "CCSD(T)": 1.135}, {"member": "As", "r²SCAN": 1.142, "LDA": 1.135, "PBE0": 1.142, "ωB97M-V": 1.143, "Hartree–Fock": 1.153, "MP2": 1.143, "CCSD(T)": 1.145}, {"member": "Se", "r²SCAN": 1.149, "LDA": 1.143, "PBE0": 1.15, "ωB97M-V": 1.151, "Hartree–Fock": 1.16, "MP2": 1.15, "CCSD(T)": 1.153}, {"member": "Br", "r²SCAN": 1.16, "LDA": 1.154, "PBE0": 1.16, "ωB97M-V": 1.162, "Hartree–Fock": 1.17, "MP2": 1.16, "CCSD(T)": 1.163}, {"member": "Kr", "r²SCAN": 1.178, "LDA": 1.171, "PBE0": 1.178, "ωB97M-V": 1.18, "Hartree–Fock": 1.189, "MP2": 1.177, "CCSD(T)": 1.18}, {"member": "Rb", "r²SCAN": 1.175, "LDA": 1.168, "PBE0": 1.175, "ωB97M-V": 1.176, "Hartree–Fock": 1.187, "MP2": 1.173, "CCSD(T)": 1.177}, {"member": "Sr", "r²SCAN": 1.171, "LDA": 1.166, "PBE0": 1.172, "ωB97M-V": 1.174, "Hartree–Fock": 1.182}, {"member": "Y", "r²SCAN": 1.164, "LDA": 1.158, "PBE0": 1.164, "ωB97M-V": 1.165, "Hartree–Fock": 1.174, "MP2": 1.163, "CCSD(T)": 1.166}, {"member": "Nb", "r²SCAN": 1.163, "LDA": 1.156, "PBE0": 1.162, "ωB97M-V": 1.163, "Hartree–Fock": 1.172, "MP2": 1.157, "CCSD(T)": 1.162}, {"member": "Mo", "r²SCAN": 1.168, "LDA": 1.161, "PBE0": 1.167, "ωB97M-V": 1.167, "Hartree–Fock": 1.177, "MP2": 1.163, "CCSD(T)": 1.167}, {"member": "Tc", "r²SCAN": 1.168, "LDA": 1.161, "PBE0": 1.167, "ωB97M-V": 1.169, "Hartree–Fock": 1.178, "MP2": 1.17, "CCSD(T)": 1.172}, {"member": "Ru", "r²SCAN": 1.17, "LDA": 1.163, "PBE0": 1.169, "ωB97M-V": 1.17, "Hartree–Fock": 1.179, "MP2": 1.17, "CCSD(T)": 1.172}, {"member": "Rh", "r²SCAN": 1.177, "LDA": 1.17, "PBE0": 1.176, "ωB97M-V": 1.177, "Hartree–Fock": 1.185, "MP2": 1.176, "CCSD(T)": 1.178}, {"member": "Pd", "r²SCAN": 1.193, "LDA": 1.187, "PBE0": 1.193, "ωB97M-V": 1.195, "Hartree–Fock": 1.199, "MP2": 1.194, "CCSD(T)": 1.196}, {"member": "Ag", "r²SCAN": 1.217, "LDA": 1.21, "PBE0": 1.217, "ωB97M-V": 1.218, "Hartree–Fock": 1.226, "MP2": 1.218, "CCSD(T)": 1.22}, {"member": "Cd", "r²SCAN": 1.236, "LDA": 1.229, "PBE0": 1.237, "ωB97M-V": 1.238, "Hartree–Fock": 1.247, "MP2": 1.239, "CCSD(T)": 1.241}, {"member": "In", "r²SCAN": 1.243, "LDA": 1.235, "PBE0": 1.243, "ωB97M-V": 1.245, "Hartree–Fock": 1.257, "MP2": 1.243, "CCSD(T)": 1.246}, {"member": "Sn", "r²SCAN": 1.25, "LDA": 1.242, "PBE0": 1.251, "ωB97M-V": 1.252, "Hartree–Fock": 1.264, "MP2": 1.251, "CCSD(T)": 1.254}, {"member": "Sb", "r²SCAN": 1.258, "LDA": 1.25, "PBE0": 1.258, "ωB97M-V": 1.26, "Hartree–Fock": 1.272, "MP2": 1.259, "CCSD(T)": 1.262}, {"member": "Te", "r²SCAN": 1.262, "LDA": 1.254, "PBE0": 1.262, "ωB97M-V": 1.264, "Hartree–Fock": 1.275}, {"member": "I", "r²SCAN": 1.268, "LDA": 1.26, "PBE0": 1.268, "ωB97M-V": 1.27, "Hartree–Fock": 1.281, "MP2": 1.27, "CCSD(T)": 1.273}, {"member": "Xe", "r²SCAN": 1.276, "LDA": 1.267, "PBE0": 1.276, "ωB97M-V": 1.278, "Hartree–Fock": 1.29, "MP2": 1.277, "CCSD(T)": 1.28}, {"member": "Cs", "r²SCAN": 1.263, "LDA": 1.255, "PBE0": 1.263, "ωB97M-V": 1.264, "Hartree–Fock": 1.278, "MP2": 1.264, "CCSD(T)": 1.268}, {"member": "Ba", "r²SCAN": 1.249, "LDA": 1.242, "PBE0": 1.25, "ωB97M-V": 1.252, "Hartree–Fock": 1.265, "MP2": 1.253, "CCSD(T)": 1.256}, {"member": "La", "r²SCAN": 1.232, "LDA": 1.223, "PBE0": 1.232, "ωB97M-V": 1.233, "Hartree–Fock": 1.249}, {"member": "Lu", "r²SCAN": 1.189, "LDA": 1.183, "PBE0": 1.19, "ωB97M-V": 1.191, "Hartree–Fock": 1.199, "MP2": 1.186, "CCSD(T)": 1.191}, {"member": "Hf", "r²SCAN": 1.192, "LDA": 1.186, "PBE0": 1.193, "ωB97M-V": 1.194, "Hartree–Fock": 1.201}, {"member": "Ta", "r²SCAN": 1.197, "LDA": 1.191, "PBE0": 1.197, "ωB97M-V": 1.198, "Hartree–Fock": 1.205}, {"member": "W", "r²SCAN": 1.205, "LDA": 1.198, "PBE0": 1.205, "ωB97M-V": 1.205, "Hartree–Fock": 1.215}, {"member": "Re", "r²SCAN": 1.211, "LDA": 1.205, "PBE0": 1.211, "ωB97M-V": 1.213, "Hartree–Fock": 1.221, "MP2": 1.213, "CCSD(T)": 1.215}, {"member": "Os", "r²SCAN": 1.216, "LDA": 1.209, "PBE0": 1.215, "ωB97M-V": 1.217, "Hartree–Fock": 1.225, "MP2": 1.216, "CCSD(T)": 1.218}, {"member": "Ir", "r²SCAN": 1.222, "LDA": 1.215, "PBE0": 1.221, "ωB97M-V": 1.222, "Hartree–Fock": 1.231, "MP2": 1.221, "CCSD(T)": 1.223}, {"member": "Pt", "r²SCAN": 1.236, "LDA": 1.229, "PBE0": 1.236, "ωB97M-V": 1.236, "Hartree–Fock": 1.244, "MP2": 1.236, "CCSD(T)": 1.238}, {"member": "Au", "r²SCAN": 1.258, "LDA": 1.251, "PBE0": 1.259, "ωB97M-V": 1.26, "Hartree–Fock": 1.268, "MP2": 1.259, "CCSD(T)": 1.262}, {"member": "Hg", "r²SCAN": 1.284, "LDA": 1.276, "PBE0": 1.284, "ωB97M-V": 1.285, "Hartree–Fock": 1.293, "MP2": 1.285, "CCSD(T)": 1.287}, {"member": "Tl", "r²SCAN": 1.292, "LDA": 1.283, "PBE0": 1.292, "ωB97M-V": 1.293, "Hartree–Fock": 1.305, "MP2": 1.291, "CCSD(T)": 1.295}, {"member": "Pb", "r²SCAN": 1.301, "LDA": 1.292, "PBE0": 1.301, "ωB97M-V": 1.302, "Hartree–Fock": 1.315, "MP2": 1.3, "CCSD(T)": 1.304}, {"member": "Bi", "r²SCAN": 1.309, "LDA": 1.301, "PBE0": 1.309, "ωB97M-V": 1.311, "Hartree–Fock": 1.324, "MP2": 1.31, "CCSD(T)": 1.313}], "agreement": {"margin": 0.005, "all methods but Hartree–Fock": {"on_each_member's_sign": {"agree": 67, "disagree": 0}, "on_each_pair's_order": {"agree": 2139, "disagree": 0, "too_close_to_tell": 72}}, "all methods": {"on_each_member's_sign": {"agree": 67, "disagree": 0}, "on_each_pair's_order": {"agree": 2136, "disagree": 0, "too_close_to_tell": 75}}, "LDA against r²SCAN": {"on_each_member's_sign": {"agree": 67, "disagree": 0}, "on_each_pair's_order": {"agree": 2148, "disagree": 0, "too_close_to_tell": 63}, "mean_difference": -0.00657, "mean_absolute_difference_as_percent_of_the_mean_size": 0.6, "mean_absolute_difference_in_changes_between_members_as_percent_of_their_mean_size": 0.8}, "PBE0 against r²SCAN": {"on_each_member's_sign": {"agree": 67, "disagree": 0}, "on_each_pair's_order": {"agree": 2150, "disagree": 0, "too_close_to_tell": 61}, "mean_difference": 0.000224, "mean_absolute_difference_as_percent_of_the_mean_size": 0.0, "mean_absolute_difference_in_changes_between_members_as_percent_of_their_mean_size": 0.4}, "ωB97M-V against r²SCAN": {"on_each_member's_sign": {"agree": 67, "disagree": 0}, "on_each_pair's_order": {"agree": 2146, "disagree": 0, "too_close_to_tell": 65}, "mean_difference": 0.00136, "mean_absolute_difference_as_percent_of_the_mean_size": 0.1, "mean_absolute_difference_in_changes_between_members_as_percent_of_their_mean_size": 0.6}, "MP2 against r²SCAN": {"on_each_member's_sign": {"agree": 61, "disagree": 0}, "on_each_pair's_order": {"agree": 1774, "disagree": 0, "too_close_to_tell": 56}, "mean_difference": -0.00023, "mean_absolute_difference_as_percent_of_the_mean_size": 0.1, "mean_absolute_difference_in_changes_between_members_as_percent_of_their_mean_size": 1.4}, "CCSD(T) against r²SCAN": {"on_each_member's_sign": {"agree": 61, "disagree": 0}, "on_each_pair's_order": {"agree": 1777, "disagree": 0, "too_close_to_tell": 53}, "mean_difference": 0.00262, "mean_absolute_difference_as_percent_of_the_mean_size": 0.3, "mean_absolute_difference_in_changes_between_members_as_percent_of_their_mean_size": 1.2}, "Hartree–Fock against r²SCAN": {"on_each_member's_sign": {"agree": 67, "disagree": 0}, "on_each_pair's_order": {"agree": 2146, "disagree": 0, "too_close_to_tell": 65}, "mean_difference": 0.0104, "mean_absolute_difference_as_percent_of_the_mean_size": 0.9, "mean_absolute_difference_in_changes_between_members_as_percent_of_their_mean_size": 2.2}}}, {"quantity": "the closest approach at 100 eV less the ZBL formula's, in % of that", "methods_and_checks": [{"for": ["H", "He", "Li", "Be", "B", "C", "N", "O", "F", "Ne", "Na", "Mg", "Al", "Si", "P", "S", "Cl", "K", "Ca", "Sc", "Ti", "V", "Cr", "Mn", "Fe", "Co", "Cu", "Zn", "Ga", "Ge", "As", "Se", "Br", "Kr", "Rb", "Sr", "Y", "Nb", "Mo", "Ru", "Rh", "Pd", "Ag", "Cd", "In", "Sn", "Sb", "Te", "I", "Xe", "Cs", "Ba", "La", "Lu", "Hf", "Ta", "W", "Re", "Os", "Ir", "Pt", "Au", "Hg", "Tl", "Pb", "Bi"], "about": "All-electron calculations in PySCF, spin-unrestricted, with scalar relativity (spin-free X2C), Gaussian nuclei, density fitting and no spin–orbit coupling. The basis is Dyall's uncontracted all-electron triple-zeta one, to which we added even-tempered diffuse functions, and d and f functions in its gaps. It has no counterpoise correction. Of the functionals, r²SCAN is the main one, and only ωB97M-V has a term for dispersion. At each distance r²SCAN searched the spins and the numbers of filled σ, π, δ and φ orbitals, in the like double-zeta basis, with real orbitals and the symmetry C2v. It moved one electron at a time, tried the neighbouring distances' configurations and orbitals, and tried opposite spins on the two atoms. The other methods ranked up to twelve of its configurations within 2 eV of its lowest, in that basis. Its own lowest few and each of theirs were then run in the triple-zeta basis, where each method gives its lowest. They all start from r²SCAN's orbitals, so they can miss a state that it puts higher or lacks, as where Hartree–Fock would part the two spins further, or slide into another of the same symmetry. No solution's stability was tested, so one may be a saddle point, and too high. For each free atom, up to eight within 2 eV were run in every method. A d-block atom was also run from every high-spin filling of its s and d orbitals, and of their hybrids. Under about 100 eV, Hartree–Fock then made a like search of its own for the pair, and gives the lower of its two results. MP2 and CCSD(T) weren't run on that search's states. The turning point of a head-on collision with that energy in the centre-of-mass frame, by interpolating each method's energies. MP2 and CCSD(T) freeze the inner shells of heavy pairs. Hartree–Fock has no correlation, so it's also tallied apart. Pairs of noble gases missed our check against 26 curves of 14 pairs, which were fitted to the scattering of fast beams between 1954 and 1974, and mostly come from one review (Leonas, Sov. Phys. Usp. 15, 266 (1973)). At the middles of those curves, from 0.4 to 78 eV, r²SCAN's closest approach is off by a mean 5.4% (the mark was 5%, the signed mean is +3.7% and the worst 13%), CCSD(T)'s by 5.4% and the ZBL formula's by 9.7%. In its changes between pairs, of a mean 0.61 Å, r²SCAN is off by 21% (the mark was a third), with the right sign in 219 of the 222 over 0.1 Å. Other pairs are unchecked."}, {"for": ["Tc"], "about": "All-electron calculations in PySCF, spin-unrestricted, with scalar relativity (spin-free X2C), Gaussian nuclei, density fitting and no spin–orbit coupling. The basis is Dyall's uncontracted all-electron triple-zeta one, to which we added even-tempered diffuse functions, and d and f functions in its gaps. It has no counterpoise correction. Of the functionals, r²SCAN is the main one, and only ωB97M-V has a term for dispersion. At each distance r²SCAN searched the spins and the numbers of filled σ, π, δ and φ orbitals, in the like double-zeta basis, with real orbitals and the symmetry C2v. It moved one electron at a time, tried the neighbouring distances' configurations and orbitals, and tried opposite spins on the two atoms. The other methods ranked up to twelve of its configurations within 2 eV of its lowest, in that basis. Its own lowest few and each of theirs were then run in the triple-zeta basis, where each method gives its lowest. They all start from r²SCAN's orbitals, so they can miss a state that it puts higher or lacks, as where Hartree–Fock would part the two spins further, or slide into another of the same symmetry. No solution's stability was tested, so one may be a saddle point, and too high. For each free atom, up to eight within 2 eV were run in every method. A d-block atom was also run from every high-spin filling of its s and d orbitals, and of their hybrids. Under about 100 eV, Hartree–Fock then made a like search of its own for the pair, and gives the lower of its two results. MP2 and CCSD(T) weren't run on that search's states. Since r²SCAN doesn't keep Tc's d⁵s², every method, with MP2 and CCSD(T), was also run under about 15 eV from the free atoms' Hartree–Fock orbitals, with Tc in that state and any spins opposed, and gives its lowest result. The turning point of a head-on collision with that energy in the centre-of-mass frame, by interpolating each method's energies. MP2 and CCSD(T) freeze the inner shells of heavy pairs. Hartree–Fock has no correlation, so it's also tallied apart. Pairs of noble gases missed our check against 26 curves of 14 pairs, which were fitted to the scattering of fast beams between 1954 and 1974, and mostly come from one review (Leonas, Sov. Phys. Usp. 15, 266 (1973)). At the middles of those curves, from 0.4 to 78 eV, r²SCAN's closest approach is off by a mean 5.4% (the mark was 5%, the signed mean is +3.7% and the worst 13%), CCSD(T)'s by 5.4% and the ZBL formula's by 9.7%. In its changes between pairs, of a mean 0.61 Å, r²SCAN is off by 21% (the mark was a third), with the right sign in 219 of the 222 over 0.1 Å. Other pairs are unchecked."}], "members": [{"member": "H", "r²SCAN": -11.3, "LDA": -11.5, "PBE0": -11.3, "ωB97M-V": -11.3, "Hartree–Fock": -10.8, "MP2": -11.5, "CCSD(T)": -11.4}, {"member": "He", "r²SCAN": -10.6, "LDA": -11.0, "PBE0": -10.6, "ωB97M-V": -10.6, "Hartree–Fock": -10.1, "MP2": -10.9, "CCSD(T)": -10.7}, {"member": "Li", "r²SCAN": -9.8, "LDA": -10.4, "PBE0": -9.8, "ωB97M-V": -9.8, "Hartree–Fock": -9.0, "MP2": -10.1, "CCSD(T)": -9.9}, {"member": "Be", "r²SCAN": -9.3, "LDA": -9.9, "PBE0": -9.3, "ωB97M-V": -9.2, "Hartree–Fock": -8.7, "MP2": -9.5, "CCSD(T)": -9.2}, {"member": "B", "r²SCAN": -9.9, "LDA": -10.5, "PBE0": -9.9, "ωB97M-V": -9.9, "Hartree–Fock": -9.3, "MP2": -10.1, "CCSD(T)": -9.8}, {"member": "C", "r²SCAN": -11.8, "LDA": -12.3, "PBE0": -11.8, "ωB97M-V": -11.8, "Hartree–Fock": -11.3, "MP2": -12.0, "CCSD(T)": -11.7}, {"member": "N", "r²SCAN": -12.8, "LDA": -13.3, "PBE0": -12.9, "ωB97M-V": -12.8, "Hartree–Fock": -12.2, "MP2": -13.0, "CCSD(T)": -12.9}, {"member": "O", "r²SCAN": -12.8, "LDA": -13.4, "PBE0": -12.9, "ωB97M-V": -12.8, "Hartree–Fock": -12.4, "MP2": -12.9, "CCSD(T)": -12.8}, {"member": "F", "r²SCAN": -11.2, "LDA": -11.7, "PBE0": -11.2, "ωB97M-V": -11.1, "Hartree–Fock": -10.6, "MP2": -11.4, "CCSD(T)": -11.2}, {"member": "Ne", "r²SCAN": -7.5, "LDA": -8.1, "PBE0": -7.5, "ωB97M-V": -7.4, "Hartree–Fock": -6.9, "MP2": -7.4, "CCSD(T)": -7.4}, {"member": "Na", "r²SCAN": -6.0, "LDA": -6.7, "PBE0": -6.0, "ωB97M-V": -6.0, "Hartree–Fock": -5.1, "MP2": -5.8, "CCSD(T)": -5.7}, {"member": "Mg", "r²SCAN": -5.6, "LDA": -6.1, "PBE0": -5.6, "ωB97M-V": -5.4, "Hartree–Fock": -4.8, "MP2": -5.2, "CCSD(T)": -5.1}, {"member": "Al", "r²SCAN": -5.7, "LDA": -6.3, "PBE0": -5.7, "ωB97M-V": -5.6, "Hartree–Fock": -5.0, "MP2": -5.5, "CCSD(T)": -5.4}, {"member": "Si", "r²SCAN": -6.2, "LDA": -6.8, "PBE0": -6.2, "ωB97M-V": -6.1, "Hartree–Fock": -5.4, "MP2": -6.1, "CCSD(T)": -5.9}, {"member": "P", "r²SCAN": -6.6, "LDA": -7.1, "PBE0": -6.6, "ωB97M-V": -6.5, "Hartree–Fock": -5.7, "MP2": -6.5, "CCSD(T)": -6.3}, {"member": "S", "r²SCAN": -7.1, "LDA": -7.6, "PBE0": -7.1, "ωB97M-V": -7.0, "Hartree–Fock": -6.3, "MP2": -7.1, "CCSD(T)": -6.9}, {"member": "Cl", "r²SCAN": -7.0, "LDA": -7.6, "PBE0": -7.0, "ωB97M-V": -6.9, "Hartree–Fock": -6.2, "MP2": -7.1, "CCSD(T)": -6.9}, {"member": "K", "r²SCAN": -7.1, "LDA": -7.8, "PBE0": -7.1, "ωB97M-V": -7.0, "Hartree–Fock": -5.9, "MP2": -7.5, "CCSD(T)": -7.0}, {"member": "Ca", "r²SCAN": -8.3, "LDA": -8.8, "PBE0": -8.2, "ωB97M-V": -8.0, "Hartree–Fock": -7.1, "MP2": -8.1, "CCSD(T)": -7.8}, {"member": "Sc", "r²SCAN": -9.8, "LDA": -10.4, "PBE0": -9.7, "ωB97M-V": -9.6, "Hartree–Fock": -8.7, "MP2": -9.8, "CCSD(T)": -9.4}, {"member": "Ti", "r²SCAN": -10.6, "LDA": -11.2, "PBE0": -10.6, "ωB97M-V": -10.5, "Hartree–Fock": -9.6, "MP2": -11.0, "CCSD(T)": -10.5}, {"member": "V", "r²SCAN": -11.1, "LDA": -11.6, "PBE0": -11.0, "ωB97M-V": -11.0, "Hartree–Fock": -10.0, "MP2": -11.6, "CCSD(T)": -11.1}, {"member": "Cr", "r²SCAN": -11.2, "LDA": -11.8, "PBE0": -11.2, "ωB97M-V": -11.1, "Hartree–Fock": -10.2, "MP2": -11.7, "CCSD(T)": -11.2}, {"member": "Mn", "r²SCAN": -11.6, "LDA": -12.2, "PBE0": -11.5, "ωB97M-V": -11.3, "Hartree–Fock": -10.2, "MP2": -11.4, "CCSD(T)": -11.1}, {"member": "Fe", "r²SCAN": -12.0, "LDA": -12.6, "PBE0": -12.0, "ωB97M-V": -11.9, "Hartree–Fock": -10.8, "MP2": -12.0, "CCSD(T)": -11.7}, {"member": "Co", "r²SCAN": -12.2, "LDA": -12.7, "PBE0": -12.1, "ωB97M-V": -12.0, "Hartree–Fock": -11.1, "MP2": -12.2, "CCSD(T)": -11.9}, {"member": "Cu", "r²SCAN": -10.9, "LDA": -11.4, "PBE0": -10.8, "ωB97M-V": -10.7, "Hartree–Fock": -10.2, "MP2": -10.9, "CCSD(T)": -10.7}, {"member": "Zn", "r²SCAN": -9.7, "LDA": -10.2, "PBE0": -9.6, "ωB97M-V": -9.5, "Hartree–Fock": -9.0, "MP2": -9.6, "CCSD(T)": -9.5}, {"member": "Ga", "r²SCAN": -9.2, "LDA": -9.7, "PBE0": -9.1, "ωB97M-V": -9.0, "Hartree–Fock": -8.3, "MP2": -9.1, "CCSD(T)": -8.9}, {"member": "Ge", "r²SCAN": -8.7, "LDA": -9.2, "PBE0": -8.6, "ωB97M-V": -8.5, "Hartree–Fock": -7.8, "MP2": -8.6, "CCSD(T)": -8.4}, {"member": "As", "r²SCAN": -8.2, "LDA": -8.8, "PBE0": -8.2, "ωB97M-V": -8.1, "Hartree–Fock": -7.3, "MP2": -8.1, "CCSD(T)": -7.9}, {"member": "Se", "r²SCAN": -7.9, "LDA": -8.5, "PBE0": -7.9, "ωB97M-V": -7.8, "Hartree–Fock": -7.1, "MP2": -7.9, "CCSD(T)": -7.7}, {"member": "Br", "r²SCAN": -7.4, "LDA": -7.9, "PBE0": -7.4, "ωB97M-V": -7.3, "Hartree–Fock": -6.6, "MP2": -7.4, "CCSD(T)": -7.2}, {"member": "Kr", "r²SCAN": -6.3, "LDA": -6.9, "PBE0": -6.3, "ωB97M-V": -6.2, "Hartree–Fock": -5.5, "MP2": -6.4, "CCSD(T)": -6.2}, {"member": "Rb", "r²SCAN": -6.9, "LDA": -7.4, "PBE0": -6.9, "ωB97M-V": -6.8, "Hartree–Fock": -5.9, "MP2": -7.0, "CCSD(T)": -6.7}, {"member": "Sr", "r²SCAN": -7.5, "LDA": -7.9, "PBE0": -7.5, "ωB97M-V": -7.3, "Hartree–Fock": -6.6}, {"member": "Y", "r²SCAN": -8.4, "LDA": -8.8, "PBE0": -8.4, "ωB97M-V": -8.3, "Hartree–Fock": -7.6, "MP2": -8.5, "CCSD(T)": -8.2}, {"member": "Nb", "r²SCAN": -9.0, "LDA": -9.5, "PBE0": -9.0, "ωB97M-V": -9.0, "Hartree–Fock": -8.3, "MP2": -9.4, "CCSD(T)": -9.1}, {"member": "Mo", "r²SCAN": -8.9, "LDA": -9.4, "PBE0": -8.9, "ωB97M-V": -8.9, "Hartree–Fock": -8.1, "MP2": -9.2, "CCSD(T)": -8.9}, {"member": "Tc", "r²SCAN": -9.1, "LDA": -9.6, "PBE0": -9.2, "ωB97M-V": -9.1, "Hartree–Fock": -8.3, "MP2": -9.0, "CCSD(T)": -8.8}, {"member": "Ru", "r²SCAN": -9.2, "LDA": -9.8, "PBE0": -9.3, "ωB97M-V": -9.2, "Hartree–Fock": -8.5, "MP2": -9.2, "CCSD(T)": -9.1}, {"member": "Rh", "r²SCAN": -8.9, "LDA": -9.5, "PBE0": -9.0, "ωB97M-V": -8.9, "Hartree–Fock": -8.3, "MP2": -9.0, "CCSD(T)": -8.8}, {"member": "Pd", "r²SCAN": -8.0, "LDA": -8.4, "PBE0": -7.9, "ωB97M-V": -7.8, "Hartree–Fock": -7.5, "MP2": -7.8, "CCSD(T)": -7.7}, {"member": "Ag", "r²SCAN": -6.3, "LDA": -6.9, "PBE0": -6.3, "ωB97M-V": -6.2, "Hartree–Fock": -5.6, "MP2": -6.2, "CCSD(T)": -6.1}, {"member": "Cd", "r²SCAN": -5.1, "LDA": -5.6, "PBE0": -5.0, "ωB97M-V": -4.9, "Hartree–Fock": -4.2, "MP2": -4.9, "CCSD(T)": -4.7}, {"member": "In", "r²SCAN": -4.8, "LDA": -5.4, "PBE0": -4.8, "ωB97M-V": -4.6, "Hartree–Fock": -3.7, "MP2": -4.8, "CCSD(T)": -4.5}, {"member": "Sn", "r²SCAN": -4.4, "LDA": -5.0, "PBE0": -4.4, "ωB97M-V": -4.3, "Hartree–Fock": -3.4, "MP2": -4.3, "CCSD(T)": -4.1}, {"member": "Sb", "r²SCAN": -4.1, "LDA": -4.7, "PBE0": -4.1, "ωB97M-V": -3.9, "Hartree–Fock": -3.0, "MP2": -4.0, "CCSD(T)": -3.7}, {"member": "Te", "r²SCAN": -4.0, "LDA": -4.6, "PBE0": -4.0, "ωB97M-V": -3.8, "Hartree–Fock": -3.0}, {"member": "I", "r²SCAN": -3.8, "LDA": -4.4, "PBE0": -3.7, "ωB97M-V": -3.6, "Hartree–Fock": -2.7, "MP2": -3.6, "CCSD(T)": -3.3}, {"member": "Xe", "r²SCAN": -3.3, "LDA": -4.0, "PBE0": -3.3, "ωB97M-V": -3.2, "Hartree–Fock": -2.3, "MP2": -3.2, "CCSD(T)": -3.0}, {"member": "Cs", "r²SCAN": -4.5, "LDA": -5.1, "PBE0": -4.5, "ωB97M-V": -4.4, "Hartree–Fock": -3.3, "MP2": -4.4, "CCSD(T)": -4.2}, {"member": "Ba", "r²SCAN": -5.7, "LDA": -6.3, "PBE0": -5.7, "ωB97M-V": -5.5, "Hartree–Fock": -4.5, "MP2": -5.5, "CCSD(T)": -5.2}, {"member": "La", "r²SCAN": -7.2, "LDA": -7.9, "PBE0": -7.2, "ωB97M-V": -7.1, "Hartree–Fock": -5.9}, {"member": "Lu", "r²SCAN": -12.6, "LDA": -13.0, "PBE0": -12.5, "ωB97M-V": -12.4, "Hartree–Fock": -11.9, "MP2": -12.8, "CCSD(T)": -12.4}, {"member": "Hf", "r²SCAN": -12.5, "LDA": -12.9, "PBE0": -12.4, "ωB97M-V": -12.3, "Hartree–Fock": -11.8}, {"member": "Ta", "r²SCAN": -12.2, "LDA": -12.7, "PBE0": -12.2, "ωB97M-V": -12.1, "Hartree–Fock": -11.6}, {"member": "W", "r²SCAN": -11.8, "LDA": -12.3, "PBE0": -11.8, "ωB97M-V": -11.7, "Hartree–Fock": -11.0}, {"member": "Re", "r²SCAN": -11.5, "LDA": -11.9, "PBE0": -11.4, "ωB97M-V": -11.3, "Hartree–Fock": -10.7, "MP2": -11.3, "CCSD(T)": -11.1}, {"member": "Os", "r²SCAN": -11.2, "LDA": -11.7, "PBE0": -11.3, "ωB97M-V": -11.2, "Hartree–Fock": -10.5, "MP2": -11.2, "CCSD(T)": -11.0}, {"member": "Ir", "r²SCAN": -10.9, "LDA": -11.4, "PBE0": -10.9, "ωB97M-V": -10.9, "Hartree–Fock": -10.3, "MP2": -10.9, "CCSD(T)": -10.8}, {"member": "Pt", "r²SCAN": -10.0, "LDA": -10.5, "PBE0": -10.0, "ωB97M-V": -9.9, "Hartree–Fock": -9.4, "MP2": -10.0, "CCSD(T)": -9.8}, {"member": "Au", "r²SCAN": -8.5, "LDA": -9.0, "PBE0": -8.4, "ωB97M-V": -8.4, "Hartree–Fock": -7.8, "MP2": -8.4, "CCSD(T)": -8.2}, {"member": "Hg", "r²SCAN": -6.8, "LDA": -7.3, "PBE0": -6.7, "ωB97M-V": -6.7, "Hartree–Fock": -6.1, "MP2": -6.6, "CCSD(T)": -6.5}, {"member": "Tl", "r²SCAN": -6.3, "LDA": -6.9, "PBE0": -6.3, "ωB97M-V": -6.2, "Hartree–Fock": -5.3, "MP2": -6.3, "CCSD(T)": -6.1}, {"member": "Pb", "r²SCAN": -5.7, "LDA": -6.4, "PBE0": -5.7, "ωB97M-V": -5.6, "Hartree–Fock": -4.7, "MP2": -5.8, "CCSD(T)": -5.5}, {"member": "Bi", "r²SCAN": -5.2, "LDA": -5.9, "PBE0": -5.2, "ωB97M-V": -5.1, "Hartree–Fock": -4.2, "MP2": -5.2, "CCSD(T)": -5.0}], "agreement": {"margin": 0.5, "all methods but Hartree–Fock": {"on_each_member's_sign": {"agree": 67, "disagree": 0}, "on_each_pair's_order": {"agree": 1924, "disagree": 0, "too_close_to_tell": 287}}, "all methods": {"on_each_member's_sign": {"agree": 67, "disagree": 0}, "on_each_pair's_order": {"agree": 1897, "disagree": 1, "too_close_to_tell": 313}}, "LDA against r²SCAN": {"on_each_member's_sign": {"agree": 67, "disagree": 0}, "on_each_pair's_order": {"agree": 1962, "disagree": 0, "too_close_to_tell": 249}, "mean_difference": -0.543, "mean_absolute_difference_as_percent_of_the_mean_size": 6.4, "mean_absolute_difference_in_changes_between_members_as_percent_of_their_mean_size": 3.1}, "PBE0 against r²SCAN": {"on_each_member's_sign": {"agree": 67, "disagree": 0}, "on_each_pair's_order": {"agree": 1976, "disagree": 0, "too_close_to_tell": 235}, "mean_difference": 0.0164, "mean_absolute_difference_as_percent_of_the_mean_size": 0.4, "mean_absolute_difference_in_changes_between_members_as_percent_of_their_mean_size": 1.8}, "ωB97M-V against r²SCAN": {"on_each_member's_sign": {"agree": 67, "disagree": 0}, "on_each_pair's_order": {"agree": 1973, "disagree": 0, "too_close_to_tell": 238}, "mean_difference": 0.11, "mean_absolute_difference_as_percent_of_the_mean_size": 1.3, "mean_absolute_difference_in_changes_between_members_as_percent_of_their_mean_size": 2.7}, "MP2 against r²SCAN": {"on_each_member's_sign": {"agree": 61, "disagree": 0}, "on_each_pair's_order": {"agree": 1609, "disagree": 0, "too_close_to_tell": 221}, "mean_difference": -0.023, "mean_absolute_difference_as_percent_of_the_mean_size": 1.8, "mean_absolute_difference_in_changes_between_members_as_percent_of_their_mean_size": 7.3}, "CCSD(T) against r²SCAN": {"on_each_member's_sign": {"agree": 61, "disagree": 0}, "on_each_pair's_order": {"agree": 1615, "disagree": 0, "too_close_to_tell": 215}, "mean_difference": 0.207, "mean_absolute_difference_as_percent_of_the_mean_size": 2.7, "mean_absolute_difference_in_changes_between_members_as_percent_of_their_mean_size": 6.1}, "Hartree–Fock against r²SCAN": {"on_each_member's_sign": {"agree": 67, "disagree": 0}, "on_each_pair's_order": {"agree": 1938, "disagree": 0, "too_close_to_tell": 273}, "mean_difference": 0.843, "mean_absolute_difference_as_percent_of_the_mean_size": 10.0, "mean_absolute_difference_in_changes_between_members_as_percent_of_their_mean_size": 8.3}}}, {"quantity": "the closest approach at 1000 eV, in Å", "methods_and_checks": [{"for": ["H", "He", "Li", "Be", "B", "C", "N", "O", "F", "Ne", "Na", "Mg", "Al", "Si", "P", "S", "Cl", "K", "Ca", "Sc", "Ti", "V", "Cr", "Mn", "Fe", "Co", "Cu", "Zn", "Ga", "Ge", "As", "Se", "Br", "Kr", "Rb", "Sr", "Y", "Nb", "Mo", "Ru", "Rh", "Pd", "Ag", "Cd", "In", "Sn", "Sb", "Te", "I", "Xe", "Cs", "Ba", "La", "Lu", "Hf", "Ta", "W", "Re", "Os", "Ir", "Pt", "Au", "Hg", "Tl", "Pb", "Bi"], "about": "All-electron calculations in PySCF, spin-unrestricted, with scalar relativity (spin-free X2C), Gaussian nuclei, density fitting and no spin–orbit coupling. The basis is Dyall's uncontracted all-electron triple-zeta one, to which we added even-tempered diffuse functions, and d and f functions in its gaps. It has no counterpoise correction. Of the functionals, r²SCAN is the main one, and only ωB97M-V has a term for dispersion. At each distance r²SCAN searched the spins and the numbers of filled σ, π, δ and φ orbitals, in the like double-zeta basis, with real orbitals and the symmetry C2v. It moved one electron at a time, tried the neighbouring distances' configurations and orbitals, and tried opposite spins on the two atoms. The other methods ranked up to twelve of its configurations within 2 eV of its lowest, in that basis. Its own lowest few and each of theirs were then run in the triple-zeta basis, where each method gives its lowest. They all start from r²SCAN's orbitals, so they can miss a state that it puts higher or lacks, as where Hartree–Fock would part the two spins further, or slide into another of the same symmetry. No solution's stability was tested, so one may be a saddle point, and too high. For each free atom, up to eight within 2 eV were run in every method. A d-block atom was also run from every high-spin filling of its s and d orbitals, and of their hybrids. Under about 100 eV, Hartree–Fock then made a like search of its own for the pair, and gives the lower of its two results. MP2 and CCSD(T) weren't run on that search's states. The turning point of a head-on collision with that energy in the centre-of-mass frame, by interpolating each method's energies. MP2 and CCSD(T) freeze the inner shells of heavy pairs. Hartree–Fock has no correlation, so it's also tallied apart. Pairs of noble gases missed our check against 26 curves of 14 pairs, which were fitted to the scattering of fast beams between 1954 and 1974, and mostly come from one review (Leonas, Sov. Phys. Usp. 15, 266 (1973)). At the middles of those curves, from 0.4 to 78 eV, r²SCAN's closest approach is off by a mean 5.4% (the mark was 5%, the signed mean is +3.7% and the worst 13%), CCSD(T)'s by 5.4% and the ZBL formula's by 9.7%. In its changes between pairs, of a mean 0.61 Å, r²SCAN is off by 21% (the mark was a third), with the right sign in 219 of the 222 over 0.1 Å. Other pairs are unchecked."}, {"for": ["Tc"], "about": "All-electron calculations in PySCF, spin-unrestricted, with scalar relativity (spin-free X2C), Gaussian nuclei, density fitting and no spin–orbit coupling. The basis is Dyall's uncontracted all-electron triple-zeta one, to which we added even-tempered diffuse functions, and d and f functions in its gaps. It has no counterpoise correction. Of the functionals, r²SCAN is the main one, and only ωB97M-V has a term for dispersion. At each distance r²SCAN searched the spins and the numbers of filled σ, π, δ and φ orbitals, in the like double-zeta basis, with real orbitals and the symmetry C2v. It moved one electron at a time, tried the neighbouring distances' configurations and orbitals, and tried opposite spins on the two atoms. The other methods ranked up to twelve of its configurations within 2 eV of its lowest, in that basis. Its own lowest few and each of theirs were then run in the triple-zeta basis, where each method gives its lowest. They all start from r²SCAN's orbitals, so they can miss a state that it puts higher or lacks, as where Hartree–Fock would part the two spins further, or slide into another of the same symmetry. No solution's stability was tested, so one may be a saddle point, and too high. For each free atom, up to eight within 2 eV were run in every method. A d-block atom was also run from every high-spin filling of its s and d orbitals, and of their hybrids. Under about 100 eV, Hartree–Fock then made a like search of its own for the pair, and gives the lower of its two results. MP2 and CCSD(T) weren't run on that search's states. Since r²SCAN doesn't keep Tc's d⁵s², every method, with MP2 and CCSD(T), was also run under about 15 eV from the free atoms' Hartree–Fock orbitals, with Tc in that state and any spins opposed, and gives its lowest result. The turning point of a head-on collision with that energy in the centre-of-mass frame, by interpolating each method's energies. MP2 and CCSD(T) freeze the inner shells of heavy pairs. Hartree–Fock has no correlation, so it's also tallied apart. Pairs of noble gases missed our check against 26 curves of 14 pairs, which were fitted to the scattering of fast beams between 1954 and 1974, and mostly come from one review (Leonas, Sov. Phys. Usp. 15, 266 (1973)). At the middles of those curves, from 0.4 to 78 eV, r²SCAN's closest approach is off by a mean 5.4% (the mark was 5%, the signed mean is +3.7% and the worst 13%), CCSD(T)'s by 5.4% and the ZBL formula's by 9.7%. In its changes between pairs, of a mean 0.61 Å, r²SCAN is off by 21% (the mark was a third), with the right sign in 219 of the 222 over 0.1 Å. Other pairs are unchecked."}], "members": [{"member": "H", "r²SCAN": 0.224, "LDA": 0.224, "PBE0": 0.224, "ωB97M-V": 0.224, "Hartree–Fock": 0.224, "MP2": 0.224, "CCSD(T)": 0.224}, {"member": "He", "r²SCAN": 0.301, "LDA": 0.301, "PBE0": 0.301, "ωB97M-V": 0.301, "Hartree–Fock": 0.302, "MP2": 0.301, "CCSD(T)": 0.301}, {"member": "Li", "r²SCAN": 0.353, "LDA": 0.353, "PBE0": 0.353, "ωB97M-V": 0.353, "Hartree–Fock": 0.353, "MP2": 0.353, "CCSD(T)": 0.353}, {"member": "Be", "r²SCAN": 0.391, "LDA": 0.391, "PBE0": 0.391, "ωB97M-V": 0.391, "Hartree–Fock": 0.392, "MP2": 0.391, "CCSD(T)": 0.391}, {"member": "B", "r²SCAN": 0.421, "LDA": 0.42, "PBE0": 0.421, "ωB97M-V": 0.421, "Hartree–Fock": 0.421, "MP2": 0.42, "CCSD(T)": 0.42}, {"member": "C", "r²SCAN": 0.445, "LDA": 0.444, "PBE0": 0.445, "ωB97M-V": 0.445, "Hartree–Fock": 0.445, "MP2": 0.445, "CCSD(T)": 0.445}, {"member": "N", "r²SCAN": 0.467, "LDA": 0.466, "PBE0": 0.467, "ωB97M-V": 0.467, "Hartree–Fock": 0.467, "MP2": 0.466, "CCSD(T)": 0.467}, {"member": "O", "r²SCAN": 0.486, "LDA": 0.485, "PBE0": 0.486, "ωB97M-V": 0.486, "Hartree–Fock": 0.486, "MP2": 0.486, "CCSD(T)": 0.486}, {"member": "F", "r²SCAN": 0.503, "LDA": 0.503, "PBE0": 0.503, "ωB97M-V": 0.504, "Hartree–Fock": 0.504, "MP2": 0.503, "CCSD(T)": 0.503}, {"member": "Ne", "r²SCAN": 0.521, "LDA": 0.52, "PBE0": 0.52, "ωB97M-V": 0.521, "Hartree–Fock": 0.521, "MP2": 0.52, "CCSD(T)": 0.52}, {"member": "Na", "r²SCAN": 0.535, "LDA": 0.534, "PBE0": 0.535, "ωB97M-V": 0.535, "Hartree–Fock": 0.536, "MP2": 0.536, "CCSD(T)": 0.536}, {"member": "Mg", "r²SCAN": 0.549, "LDA": 0.548, "PBE0": 0.549, "ωB97M-V": 0.549, "Hartree–Fock": 0.549}, {"member": "Al", "r²SCAN": 0.56, "LDA": 0.559, "PBE0": 0.56, "ωB97M-V": 0.56, "Hartree–Fock": 0.561}, {"member": "Si", "r²SCAN": 0.57, "LDA": 0.569, "PBE0": 0.57, "ωB97M-V": 0.571, "Hartree–Fock": 0.571, "MP2": 0.571, "CCSD(T)": 0.571}, {"member": "P", "r²SCAN": 0.58, "LDA": 0.579, "PBE0": 0.58, "ωB97M-V": 0.58, "Hartree–Fock": 0.581, "MP2": 0.581, "CCSD(T)": 0.581}, {"member": "S", "r²SCAN": 0.59, "LDA": 0.588, "PBE0": 0.589, "ωB97M-V": 0.59, "Hartree–Fock": 0.59, "MP2": 0.59, "CCSD(T)": 0.59}, {"member": "Cl", "r²SCAN": 0.599, "LDA": 0.597, "PBE0": 0.599, "ωB97M-V": 0.599, "Hartree–Fock": 0.599, "MP2": 0.599, "CCSD(T)": 0.599}, {"member": "K", "r²SCAN": 0.617, "LDA": 0.615, "PBE0": 0.617, "ωB97M-V": 0.617, "Hartree–Fock": 0.618, "MP2": 0.616, "CCSD(T)": 0.617}, {"member": "Ca", "r²SCAN": 0.623, "LDA": 0.621, "PBE0": 0.623, "ωB97M-V": 0.623, "Hartree–Fock": 0.624}, {"member": "Sc", "r²SCAN": 0.628, "LDA": 0.626, "PBE0": 0.628, "ωB97M-V": 0.628, "Hartree–Fock": 0.629}, {"member": "Ti", "r²SCAN": 0.632, "LDA": 0.631, "PBE0": 0.632, "ωB97M-V": 0.632, "Hartree–Fock": 0.633, "MP2": 0.632, "CCSD(T)": 0.632}, {"member": "V", "r²SCAN": 0.636, "LDA": 0.635, "PBE0": 0.636, "ωB97M-V": 0.636, "Hartree–Fock": 0.637, "MP2": 0.635, "CCSD(T)": 0.636}, {"member": "Cr", "r²SCAN": 0.64, "LDA": 0.639, "PBE0": 0.64, "ωB97M-V": 0.64, "Hartree–Fock": 0.641, "MP2": 0.639, "CCSD(T)": 0.64}, {"member": "Mn", "r²SCAN": 0.643, "LDA": 0.642, "PBE0": 0.643, "ωB97M-V": 0.643, "Hartree–Fock": 0.644}, {"member": "Fe", "r²SCAN": 0.645, "LDA": 0.644, "PBE0": 0.645, "ωB97M-V": 0.646, "Hartree–Fock": 0.646}, {"member": "Co", "r²SCAN": 0.648, "LDA": 0.647, "PBE0": 0.648, "ωB97M-V": 0.648, "Hartree–Fock": 0.649}, {"member": "Cu", "r²SCAN": 0.655, "LDA": 0.655, "PBE0": 0.655, "ωB97M-V": 0.656, "Hartree–Fock": 0.656}, {"member": "Zn", "r²SCAN": 0.66, "LDA": 0.66, "PBE0": 0.66, "ωB97M-V": 0.661, "Hartree–Fock": 0.66}, {"member": "Ga", "r²SCAN": 0.665, "LDA": 0.664, "PBE0": 0.665, "ωB97M-V": 0.665, "Hartree–Fock": 0.665}, {"member": "Ge", "r²SCAN": 0.67, "LDA": 0.669, "PBE0": 0.67, "ωB97M-V": 0.67, "Hartree–Fock": 0.671}, {"member": "As", "r²SCAN": 0.676, "LDA": 0.675, "PBE0": 0.676, "ωB97M-V": 0.676, "Hartree–Fock": 0.677, "MP2": 0.676, "CCSD(T)": 0.676}, {"member": "Se", "r²SCAN": 0.682, "LDA": 0.681, "PBE0": 0.682, "ωB97M-V": 0.682, "Hartree–Fock": 0.683, "MP2": 0.682, "CCSD(T)": 0.682}, {"member": "Br", "r²SCAN": 0.689, "LDA": 0.687, "PBE0": 0.688, "ωB97M-V": 0.689, "Hartree–Fock": 0.689, "MP2": 0.688, "CCSD(T)": 0.689}, {"member": "Kr", "r²SCAN": 0.696, "LDA": 0.695, "PBE0": 0.696, "ωB97M-V": 0.696, "Hartree–Fock": 0.697, "MP2": 0.696, "CCSD(T)": 0.696}, {"member": "Rb", "r²SCAN": 0.702, "LDA": 0.701, "PBE0": 0.702, "ωB97M-V": 0.702, "Hartree–Fock": 0.703, "MP2": 0.702, "CCSD(T)": 0.702}, {"member": "Sr", "r²SCAN": 0.707, "LDA": 0.706, "PBE0": 0.707, "ωB97M-V": 0.707, "Hartree–Fock": 0.708}, {"member": "Y", "r²SCAN": 0.711, "LDA": 0.71, "PBE0": 0.711, "ωB97M-V": 0.711, "Hartree–Fock": 0.712, "MP2": 0.712, "CCSD(T)": 0.712}, {"member": "Nb", "r²SCAN": 0.719, "LDA": 0.718, "PBE0": 0.719, "ωB97M-V": 0.719, "Hartree–Fock": 0.72, "MP2": 0.718, "CCSD(T)": 0.719}, {"member": "Mo", "r²SCAN": 0.723, "LDA": 0.721, "PBE0": 0.723, "ωB97M-V": 0.723, "Hartree–Fock": 0.724, "MP2": 0.722, "CCSD(T)": 0.723}, {"member": "Tc", "r²SCAN": 0.726, "LDA": 0.725, "PBE0": 0.726, "ωB97M-V": 0.726, "Hartree–Fock": 0.727}, {"member": "Ru", "r²SCAN": 0.729, "LDA": 0.728, "PBE0": 0.729, "ωB97M-V": 0.729, "Hartree–Fock": 0.73}, {"member": "Rh", "r²SCAN": 0.732, "LDA": 0.731, "PBE0": 0.732, "ωB97M-V": 0.732, "Hartree–Fock": 0.733}, {"member": "Pd", "r²SCAN": 0.736, "LDA": 0.735, "PBE0": 0.736, "ωB97M-V": 0.736, "Hartree–Fock": 0.737}, {"member": "Ag", "r²SCAN": 0.74, "LDA": 0.739, "PBE0": 0.74, "ωB97M-V": 0.74, "Hartree–Fock": 0.741}, {"member": "Cd", "r²SCAN": 0.744, "LDA": 0.743, "PBE0": 0.744, "ωB97M-V": 0.744, "Hartree–Fock": 0.745}, {"member": "In", "r²SCAN": 0.748, "LDA": 0.746, "PBE0": 0.748, "ωB97M-V": 0.748, "Hartree–Fock": 0.749}, {"member": "Sn", "r²SCAN": 0.752, "LDA": 0.751, "PBE0": 0.752, "ωB97M-V": 0.752, "Hartree–Fock": 0.754}, {"member": "Sb", "r²SCAN": 0.757, "LDA": 0.755, "PBE0": 0.756, "ωB97M-V": 0.757, "Hartree–Fock": 0.758}, {"member": "Te", "r²SCAN": 0.76, "LDA": 0.759, "PBE0": 0.76, "ωB97M-V": 0.761, "Hartree–Fock": 0.763}, {"member": "I", "r²SCAN": 0.764, "LDA": 0.762, "PBE0": 0.764, "ωB97M-V": 0.764, "Hartree–Fock": 0.766, "MP2": 0.765, "CCSD(T)": 0.765}, {"member": "Xe", "r²SCAN": 0.768, "LDA": 0.766, "PBE0": 0.768, "ωB97M-V": 0.768, "Hartree–Fock": 0.77, "MP2": 0.769, "CCSD(T)": 0.769}, {"member": "Cs", "r²SCAN": 0.769, "LDA": 0.768, "PBE0": 0.77, "ωB97M-V": 0.77, "Hartree–Fock": 0.772, "MP2": 0.771, "CCSD(T)": 0.771}, {"member": "Ba", "r²SCAN": 0.77, "LDA": 0.768, "PBE0": 0.77, "ωB97M-V": 0.77, "Hartree–Fock": 0.773, "MP2": 0.771, "CCSD(T)": 0.772}, {"member": "La", "r²SCAN": 0.769, "LDA": 0.767, "PBE0": 0.769, "ωB97M-V": 0.769, "Hartree–Fock": 0.772}, {"member": "Lu", "r²SCAN": 0.756, "LDA": 0.755, "PBE0": 0.756, "ωB97M-V": 0.757, "Hartree–Fock": 0.756}, {"member": "Hf", "r²SCAN": 0.759, "LDA": 0.758, "PBE0": 0.759, "ωB97M-V": 0.759, "Hartree–Fock": 0.759}, {"member": "Ta", "r²SCAN": 0.762, "LDA": 0.761, "PBE0": 0.761, "ωB97M-V": 0.762, "Hartree–Fock": 0.762}, {"member": "W", "r²SCAN": 0.765, "LDA": 0.764, "PBE0": 0.765, "ωB97M-V": 0.765, "Hartree–Fock": 0.765}, {"member": "Re", "r²SCAN": 0.768, "LDA": 0.767, "PBE0": 0.768, "ωB97M-V": 0.768, "Hartree–Fock": 0.769}, {"member": "Os", "r²SCAN": 0.771, "LDA": 0.77, "PBE0": 0.771, "ωB97M-V": 0.772, "Hartree–Fock": 0.772}, {"member": "Ir", "r²SCAN": 0.775, "LDA": 0.774, "PBE0": 0.775, "ωB97M-V": 0.775, "Hartree–Fock": 0.775}, {"member": "Pt", "r²SCAN": 0.779, "LDA": 0.778, "PBE0": 0.779, "ωB97M-V": 0.779, "Hartree–Fock": 0.779}, {"member": "Au", "r²SCAN": 0.783, "LDA": 0.782, "PBE0": 0.783, "ωB97M-V": 0.783, "Hartree–Fock": 0.784}, {"member": "Hg", "r²SCAN": 0.788, "LDA": 0.787, "PBE0": 0.788, "ωB97M-V": 0.788, "Hartree–Fock": 0.789}, {"member": "Tl", "r²SCAN": 0.792, "LDA": 0.791, "PBE0": 0.792, "ωB97M-V": 0.792, "Hartree–Fock": 0.793}, {"member": "Pb", "r²SCAN": 0.797, "LDA": 0.795, "PBE0": 0.797, "ωB97M-V": 0.797, "Hartree–Fock": 0.798}, {"member": "Bi", "r²SCAN": 0.802, "LDA": 0.8, "PBE0": 0.801, "ωB97M-V": 0.802, "Hartree–Fock": 0.803}], "agreement": {"margin": 0.005, "all methods but Hartree–Fock": {"on_each_member's_sign": {"agree": 67, "disagree": 0}, "on_each_pair's_order": {"agree": 2136, "disagree": 0, "too_close_to_tell": 75}}, "all methods": {"on_each_member's_sign": {"agree": 67, "disagree": 0}, "on_each_pair's_order": {"agree": 2133, "disagree": 0, "too_close_to_tell": 78}}, "LDA against r²SCAN": {"on_each_member's_sign": {"agree": 67, "disagree": 0}, "on_each_pair's_order": {"agree": 2138, "disagree": 0, "too_close_to_tell": 73}, "mean_difference": -0.00112, "mean_absolute_difference_as_percent_of_the_mean_size": 0.2, "mean_absolute_difference_in_changes_between_members_as_percent_of_their_mean_size": 0.4}, "PBE0 against r²SCAN": {"on_each_member's_sign": {"agree": 67, "disagree": 0}, "on_each_pair's_order": {"agree": 2137, "disagree": 0, "too_close_to_tell": 74}, "mean_difference": -7.46e-05, "mean_absolute_difference_as_percent_of_the_mean_size": 0.0, "mean_absolute_difference_in_changes_between_members_as_percent_of_their_mean_size": 0.1}, "ωB97M-V against r²SCAN": {"on_each_member's_sign": {"agree": 67, "disagree": 0}, "on_each_pair's_order": {"agree": 2137, "disagree": 0, "too_close_to_tell": 74}, "mean_difference": 0.000134, "mean_absolute_difference_as_percent_of_the_mean_size": 0.0, "mean_absolute_difference_in_changes_between_members_as_percent_of_their_mean_size": 0.2}, "MP2 against r²SCAN": {"on_each_member's_sign": {"agree": 31, "disagree": 0}, "on_each_pair's_order": {"agree": 457, "disagree": 0, "too_close_to_tell": 8}, "mean_difference": 0.0, "mean_absolute_difference_as_percent_of_the_mean_size": 0.1, "mean_absolute_difference_in_changes_between_members_as_percent_of_their_mean_size": 0.5}, "CCSD(T) against r²SCAN": {"on_each_member's_sign": {"agree": 31, "disagree": 0}, "on_each_pair's_order": {"agree": 457, "disagree": 0, "too_close_to_tell": 8}, "mean_difference": 0.000258, "mean_absolute_difference_as_percent_of_the_mean_size": 0.1, "mean_absolute_difference_in_changes_between_members_as_percent_of_their_mean_size": 0.4}, "Hartree–Fock against r²SCAN": {"on_each_member's_sign": {"agree": 67, "disagree": 0}, "on_each_pair's_order": {"agree": 2135, "disagree": 0, "too_close_to_tell": 76}, "mean_difference": 0.000881, "mean_absolute_difference_as_percent_of_the_mean_size": 0.1, "mean_absolute_difference_in_changes_between_members_as_percent_of_their_mean_size": 0.5}}}]}